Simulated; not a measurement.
{"material": "amorphous SiO₂/largely crystalline HfO₂ with an oxide layer of 75% Pa and 25% B", "family": "dipole layers between amorphous silica and largely crystalline hafnia", "design": {"dopant": "B", "codopant": "Pa", "share": 75}, "added_cations_1e14_per_cm2": {"B": 1.81, "Pa": 5.44}, "method": "Learned potentials made this structure. NEP89 quenched the two films, and PET-MAD relaxed them, and then, with every mass set to 25 u, melted the middle of the stack at 5000 K, held it at 3200 K for 4.5 ps, cooled it to 1400 K in 9 ps and then to 100 K, and relaxed it. r²SCAN at 500 eV (PAW, Γ point, dipole correction) then relaxed it for up to 12 steps, towards 0.12 eV/Å. Atoms tagged 0 stayed where the potentials put them, and those tagged 2 moved as one body. The undoped stacks' and crystalline oxides' values were calculated beforehand in the DFT code, with the same PAW files. A threshold shift is the vacuum step of a blank, which is the same stack with a layer of HfO₂, less this stack's.", "check_against_measurements": "This method missed its check: for six elements, differences between mean shifts were 0.32 V off, where 0.25 was allowed and predicting no change gives 0.44. That supports a large change's direction, and not its size. The other quantities are unchecked. No measured shift was compared for B. No measured shift was compared for Pa.", "limits": "There is no silicon channel, gate metal or fixed charge, and the layer was put at the interface by hand. The potentials have no explicit long-range electrostatics. PET-MAD's energies favour large dipoles more than r²SCAN's do, so it probably exaggerates differences between layers. The slab's free faces can set its gap. The melt's height is fixed by an assumed volume for each oxide, which the added thickness mostly repeats.", "note": "This is one small glass. Its step scatters from glass to glass by 0.6 to 1.2 V, depending on the layer, so only the mean of many is a prediction. A state's shares are as the DFT code divides it among the atoms, and another division would give other shares.", "zero_of_the_shifts": "The blank only adds HfO₂ to HfO₂, which should shift nothing, yet its vacuum step lies 0.26 ± 0.05 V from that of the stack with no layer, for an unknown cause. So the zero of these shifts is unsure by about that much, and those from the blank were mostly more negative than the measured ones. This layer's mean shift is negative from the blank and positive from the stack with no layer, so the calculation doesn't show which way it moves a threshold.", "threshold_shift_of_all_cells_V": {"mean": -0.244, "standard_error": 0.064, "cells": 126, "mean_from_the_stack_with_no_layer": 0.022}, "r2SCAN": {"vacuum_step_hafnia_less_silica_eV": -1.126, "slab_gap_eV": 2.872, "highest_filled_state_shares": {"O": 0.95, "Si": 0.0, "Hf": 0.04, "Pa": 0.0, "B": 0.0}, "lowest_empty_state_shares": {"O": 0.12, "Si": 0.0, "Hf": 0.01, "Pa": 0.87, "B": 0.0}, "threshold_shift_V": -0.576, "largest_force_left_eV_per_angstrom": 0.733, "dopants": {"B": {"effective_coordination_number": 2.96, "oxygen_bond_angstrom": 1.376, "share_of_its_oxygens_on_Si": 0.33, "share_of_its_oxygens_on_Hf": 0.5}, "Pa": {"effective_coordination_number": 6.0, "oxygen_bond_angstrom": 2.218, "share_of_its_oxygens_on_Si": 0.23, "share_of_its_oxygens_on_Hf": 0.7}}, "Si_O_Si_bridges": 43, "oxygens_on_one_Si": 10, "O_O_bonds": 0}, "structure_from_the_learned_potentials": {"cell_angstrom": [10.5, 10.5, 29.0], "elements": "O O O O O Si Si Si Si O Si Si O O O O O O O O Si Si O O Si Si O O O O Si O O Si Si O O Si O O Si Si Si Si O Si O O O O O O Si Si O O O Si O O O O O Si O O O O O Si O O Hf O Hf Hf Hf Hf O O O O O O O O O O O Hf O O O O O O O O O O O O O O Hf Hf Hf O O O O O Hf Hf Hf O O O O O Hf Hf Hf Hf Hf Hf O Hf O Hf Hf O O O O O Hf Hf O O Hf O O O O O Pa O O O O O O Pa Pa Pa Pa O O O B O B O Pa O O O O O", "tags": "01101001111001001110010101100011110000111111101110000111000000000011100122111121112121122122212112121221121221212121121212212222112211112122211211111111111111111111111111", "positions_angstrom": [[1.5, 6.109, 8.4], [10.28, 2.633, 10.895], [6.191, 10.419, 12.777], [9.453, 1.032, 5.073], [0.187, 6.76, 13.727], [4.208, 8.184, 6.078], [9.647, 2.476, 5.868], [9.867, 6.647, 12.359], [0.592, 9.25, 12.417], [4.312, 10.21, 11.004], [7.666, 5.128, 9.237], [3.072, 6.487, 8.266], [7.533, 4.379, 7.769], [10.095, 8.142, 11.707], [8.498, 3.562, 5.454], [2.8, 2.696, 7.392], [2.459, 1.775, 9.724], [1.836, 4.18, 10.538], [4.308, 8.588, 13.12], [9.347, 2.106, 7.431], [7.524, 4.675, 6.182], [0.235, 4.138, 10.447], [7.769, 8.031, 7.511], [3.188, 2.598, 12.087], [6.704, 9.218, 7.541], [10.344, 6.064, 8.428], [8.291, 6.312, 12.612], [3.265, 4.152, 5.307], [8.193, 6.123, 5.798], [9.105, 8.671, 5.271], [2.982, 3.072, 10.58], [8.437, 0.28, 15.308], [9.284, 0.545, 9.543], [6.947, 1.052, 11.895], [9.963, 10.041, 5.584], [0.976, 9.902, 5.065], [5.645, 8.907, 6.356], [2.952, 1.328, 8.256], [6.498, 0.9, 10.336], [10.323, 1.364, 18.947], [4.838, 5.362, 10.393], [4.599, 10.096, 12.627], [9.833, 1.079, 10.938], [3.115, 2.135, 13.619], [10.338, 4.449, 8.882], [2.338, 2.895, 5.835], [8.588, 0.903, 12.014], [3.719, 6.427, 9.798], [6.201, 5.757, 9.582], [3.351, 7.867, 7.431], [0.69, 3.065, 5.703], [9.98, 10.101, 7.206], [4.397, 5.188, 5.946], [5.274, 0.014, 9.714], [5.898, 9.208, 8.972], [3.103, 6.574, 13.241], [5.934, 4.643, 5.742], [2.359, 10.478, 5.68], [3.961, 5.355, 7.514], [3.424, 9.337, 5.258], [2.252, 0.192, 7.312], [2.692, 1.472, 5.085], [4.458, 0.77, 8.52], [8.807, 7.499, 6.404], [10.143, 7.243, 7.268], [4.354, 6.725, 5.331], [8.846, 6.293, 9.157], [7.944, 4.125, 10.483], [4.325, 3.825, 10.058], [9.003, 0.622, 7.988], [7.481, 0.161, 7.558], [1.24, 6.942, 20.278], [3.856, 5.059, 23.507], [5.006, 3.308, 23.931], [7.182, 8.521, 19.559], [7.632, 5.166, 19.63], [10.486, 6.843, 15.661], [10.454, 7.883, 18.895], [10.256, 3.318, 23.935], [6.519, 10.284, 20.362], [4.498, 9.111, 16.684], [1.425, 3.548, 17.884], [2.564, 3.316, 23.882], [6.37, 10.016, 17.956], [5.326, 5.059, 22.118], [1.313, 3.203, 20.384], [3.871, 2.663, 19.251], [5.325, 8.561, 22.115], [10.252, 10.317, 23.93], [8.883, 2.16, 20.092], [7.81, 10.315, 23.881], [7.852, 8.565, 21.924], [5.327, 1.562, 22.112], [8.974, 9.403, 19.111], [2.561, 10.312, 23.878], [10.403, 4.879, 15.682], [0.419, 0.52, 16.202], [2.605, 1.568, 21.923], [6.478, 6.714, 20.293], [2.603, 8.566, 21.918], [6.444, 4.82, 14.537], [5.003, 10.311, 23.928], [5.001, 6.809, 23.93], [5.28, 2.072, 17.272], [6.932, 6.019, 16.174], [1.191, 10.317, 22.405], [2.08, 1.515, 19.509], [7.854, 5.063, 21.926], [10.252, 6.814, 23.931], [2.051, 8.606, 18.293], [7.809, 6.818, 23.881], [5.366, 5.096, 17.45], [6.445, 3.312, 22.406], [5.622, 1.376, 19.15], [1.194, 3.318, 22.407], [6.787, 3.262, 20.206], [0.351, 6.064, 17.99], [7.856, 1.567, 21.924], [1.421, 10.245, 20.308], [7.813, 3.315, 23.882], [1.444, 5.021, 19.505], [3.854, 8.56, 23.504], [9.104, 8.564, 23.509], [9.941, 4.015, 17.304], [6.44, 6.811, 22.406], [9.107, 5.064, 23.51], [2.56, 6.816, 23.874], [3.859, 1.561, 23.506], [9.413, 4.019, 19.578], [4.36, 5.331, 14.13], [6.442, 10.313, 22.405], [0.075, 8.566, 22.119], [3.178, 5.171, 15.945], [8.52, 6.986, 15.646], [2.028, 7.822, 15.753], [4.445, 7.801, 19.136], [9.108, 1.566, 23.51], [3.104, 8.973, 19.967], [0.077, 1.57, 22.119], [2.605, 5.061, 21.921], [1.19, 6.815, 22.402], [2.081, 8.621, 12.412], [7.741, 1.544, 18.638], [0.075, 5.065, 22.117], [3.731, 0.598, 13.609], [8.011, 4.954, 17.614], [2.117, 9.752, 16.352], [10.318, 8.631, 16.985], [3.951, 0.207, 19.678], [3.941, 3.244, 14.487], [1.588, 2.035, 14.169], [9.043, 3.182, 13.564], [0.238, 9.83, 13.888], [3.933, 6.827, 17.302], [9.031, 0.258, 17.311], [9.98, 1.478, 14.367], [7.464, 4.365, 12.609], [9.308, 2.401, 16.391], [5.103, 6.752, 15.38], [10.32, 5.37, 11.426], [5.737, 9.036, 17.254], [6.504, 2.49, 12.461], [3.126, 7.886, 12.926], [8.762, 6.945, 19.464], [3.731, 3.415, 17.201], [5.215, 5.291, 12.022], [6.428, 7.796, 17.441], [3.157, 5.341, 18.702], [0.512, 0.121, 11.484], [2.526, 0.931, 17.53]]}, "structure_after_r2SCAN": {"cell_angstrom": [10.5, 10.5, 29.0], "elements": "O O O O O Si Si Si Si O Si Si O O O O O O O O Si Si O O Si Si O O O O Si O O Si Si O O Si O O Si Si Si Si O Si O O O O O O Si Si O O O Si O O O O O Si O O O O O Si O O Hf O Hf Hf Hf Hf O O O O O O O O O O O Hf O O O O O O O O O O O O O O Hf Hf Hf O O O O O Hf Hf Hf O O O O O Hf Hf Hf Hf Hf Hf O Hf O Hf Hf O O O O O Hf Hf O O Hf O O O O O Pa O O O O O O Pa Pa Pa Pa O O O B O B O Pa O O O O O", "tags": "01101001111001001110010101100011110000111111101110000111000000000011100122111121112121122122212112121221121221212121121212212222112211112122211211111111111111111111111111", "positions_angstrom": [[1.5, 6.109, 8.4], [10.249, 2.626, 10.85], [6.152, 10.394, 12.707], [9.453, 1.032, 5.073], [0.18, 6.704, 13.589], [4.208, 8.184, 6.078], [9.647, 2.476, 5.868], [9.821, 6.65, 12.243], [0.607, 9.216, 12.396], [4.267, 10.208, 10.94], [7.656, 5.132, 9.217], [3.072, 6.487, 8.266], [7.533, 4.379, 7.769], [10.05, 8.18, 11.675], [8.498, 3.562, 5.454], [2.8, 2.696, 7.392], [2.43, 1.766, 9.712], [1.81, 4.163, 10.529], [4.28, 8.532, 12.958], [9.347, 2.106, 7.431], [7.524, 4.675, 6.182], [0.212, 4.126, 10.382], [7.769, 8.031, 7.511], [3.188, 2.588, 12.043], [6.704, 9.218, 7.541], [10.346, 6.054, 8.406], [8.243, 6.322, 12.473], [3.265, 4.152, 5.307], [8.193, 6.123, 5.798], [9.105, 8.671, 5.271], [2.965, 3.067, 10.543], [8.233, 0.309, 15.001], [9.284, 0.503, 9.545], [6.89, 1.072, 11.87], [9.963, 10.041, 5.584], [0.976, 9.902, 5.065], [5.645, 8.907, 6.356], [2.952, 1.328, 8.256], [6.458, 0.946, 10.312], [9.965, 1.486, 18.607], [4.827, 5.351, 10.327], [4.564, 10.064, 12.549], [9.798, 1.08, 10.928], [3.042, 2.067, 13.538], [10.344, 4.426, 8.813], [2.338, 2.895, 5.835], [8.537, 0.929, 11.996], [3.711, 6.431, 9.79], [6.192, 5.772, 9.542], [3.351, 7.867, 7.431], [0.69, 3.065, 5.703], [9.98, 10.101, 7.206], [4.397, 5.188, 5.946], [5.273, 0.008, 9.69], [5.91, 9.199, 8.978], [3.034, 6.537, 13.044], [5.934, 4.643, 5.742], [2.359, 10.478, 5.68], [3.961, 5.355, 7.514], [3.424, 9.337, 5.258], [2.252, 0.192, 7.312], [2.692, 1.472, 5.085], [4.458, 0.77, 8.52], [8.807, 7.499, 6.404], [10.143, 7.243, 7.268], [4.354, 6.725, 5.331], [8.848, 6.273, 9.136], [7.898, 4.105, 10.45], [4.292, 3.822, 9.994], [9.003, 0.622, 7.988], [7.481, 0.161, 7.558], [0.754, 7.038, 19.98], [3.357, 5.169, 23.177], [4.507, 3.418, 23.602], [6.601, 8.577, 19.186], [6.988, 5.216, 19.145], [10.416, 6.79, 15.513], [9.906, 7.884, 18.648], [9.757, 3.427, 23.606], [6.037, 10.394, 19.998], [4.198, 9.299, 16.28], [1.151, 3.626, 17.654], [2.065, 3.425, 23.553], [6.094, 10.413, 17.393], [4.828, 5.169, 21.788], [0.742, 3.326, 20.059], [3.385, 2.875, 18.979], [4.826, 8.671, 21.786], [9.754, 10.426, 23.601], [8.687, 2.266, 19.871], [7.312, 10.425, 23.552], [7.354, 8.674, 21.594], [4.828, 1.672, 21.783], [8.489, 9.476, 18.766], [2.062, 10.422, 23.549], [10.263, 4.828, 15.508], [0.04, 0.598, 16.077], [2.106, 1.677, 21.594], [6.056, 6.799, 20.029], [2.104, 8.676, 21.589], [6.357, 4.931, 14.394], [4.504, 10.421, 23.598], [4.502, 6.919, 23.601], [4.993, 2.435, 17.099], [6.814, 6.272, 15.952], [0.692, 10.427, 22.076], [1.685, 1.632, 19.219], [7.355, 5.173, 21.596], [9.753, 6.924, 23.602], [2.031, 8.663, 17.997], [7.31, 6.928, 23.552], [5.417, 5.652, 17.547], [5.946, 3.421, 22.076], [5.271, 1.637, 18.961], [0.696, 3.428, 22.078], [6.114, 3.408, 19.895], [-0.006, 6.054, 17.792], [7.357, 1.677, 21.595], [1.044, 10.32, 19.954], [7.314, 3.425, 23.553], [1.243, 5.168, 19.266], [3.355, 8.67, 23.174], [8.605, 8.674, 23.18], [9.576, 4.026, 17.098], [5.942, 6.921, 22.077], [8.608, 5.174, 23.18], [2.061, 6.926, 23.545], [3.36, 1.671, 23.177], [8.826, 4.08, 19.243], [4.264, 5.33, 14.005], [5.943, 10.422, 22.076], [-0.423, 8.676, 21.79], [3.119, 5.24, 15.764], [8.474, 7.094, 15.424], [1.904, 7.78, 15.623], [4.449, 8.268, 18.839], [8.609, 1.676, 23.181], [2.88, 9.166, 19.714], [-0.422, 1.68, 21.79], [2.106, 5.171, 21.592], [0.691, 6.925, 22.073], [2.078, 8.596, 12.197], [7.416, 1.692, 18.51], [-0.424, 5.175, 21.788], [3.683, 0.55, 13.526], [7.769, 4.928, 17.152], [1.731, 9.8, 16.116], [10.187, 8.679, 16.823], [3.549, 0.461, 19.46], [3.782, 3.206, 14.441], [1.514, 1.927, 14.085], [9.016, 3.226, 13.406], [0.402, 9.694, 13.935], [3.77, 7.042, 17.054], [8.472, 0.35, 17.061], [9.838, 1.528, 14.244], [7.404, 4.39, 12.538], [8.926, 2.419, 16.115], [4.943, 6.84, 15.148], [10.302, 5.4, 11.298], [5.458, 9.363, 16.794], [6.452, 2.491, 12.486], [3.098, 7.848, 12.743], [8.177, 7.018, 18.911], [3.207, 3.358, 16.89], [5.197, 5.263, 11.945], [6.208, 8.155, 17.007], [2.905, 5.56, 18.391], [0.45, 0.167, 11.59], [2.25, 1.134, 17.23]]}, "run_times": ["melt and quench of 2 cells with the learned potential PET-MAD, 64 runs (170 atoms): 2,174 to 5,826 s each on 4 vCPUs (AMD EPYC, Intel Xeon).", "r²SCAN relaxation, 128 runs (170 atoms): 224 to 2,794 s each on 16 vCPUs (AMD EPYC, Intel Xeon).", "HSE06 single point, 4 runs (170 atoms): 547 to 1,471 s each on 16 vCPUs (AMD EPYC, Intel Xeon)."]}